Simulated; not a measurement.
{"formula": "TiPd2Pt9", "space_group": "P4/mmm", "property": "orbital make-up of the electronic states", "method": {"name": "r²SCAN, with Löwdin's projections of the states", "program": "our DFT code", "known_error": "In our tests on 61 crystals, our DFT code and VASP agreed within 0.05 eV on a centre and 1 point on a share nine times in ten, but another choice of orbitals often changes a share by 10 to 60% of itself, and typically moves a centre by 0.1 eV, or by 0.3 for an early metal's d and 0.7 for a metal's p."}, "notes": ["Our DFT code projects the states on free atoms' orbitals, made orthogonal by Löwdin's method, and our own script averages over energy, so counts and shares are approximate.", "A shell's centre is the mean energy of the middle 80% of its filled states, over all its element's atoms, and its marks are the means around their 10% and 90% points. Its count includes its share of the bonds, so a formally empty shell has one too.", "Energies are from the Fermi level, and states are counted down to −12 eV, or −17 for Ti 3d. A shell may have gaps between its marks, so its centre is a mean and needn't be a level. Weight in a distant band can pull a mark far out, and the centre too.", "Densities of states are of both spins, and are converged to about 5%, except beside narrow peaks and in dips. Those at the Fermi level are averaged over about 0.1 eV, so beside a steep edge they take in its tail.", "The rest of the states lies in shells that aren't named, such as most elements' outer s, or in no orbital, as between the atoms. Most metals' empty p shells aren't projected on, so their neighbours' counts and shares take in part of that weight.", "These states are calculated without spin–orbit coupling, which would split Pt 5d."], "values": {"filled_shells": {"Ti 3d": {"electrons_per_atom": 2.7, "centre_eV": -3.17, "lower_mark_eV": -6.2, "upper_mark_eV": -0.8}, "Pd 4d": {"electrons_per_atom": 9.3, "centre_eV": -2.74, "lower_mark_eV": -5.5, "upper_mark_eV": -0.5}, "Pt 5d": {"electrons_per_atom": 8.9, "centre_eV": -3.5, "lower_mark_eV": -6.0, "upper_mark_eV": -0.8}}, "states_at_the_fermi_level_per_eV_per_atom": 1.13, "mean_states_per_eV_per_atom_in_ranges_from_the_fermi_level": {"−1.5 to 0 eV": 1.18, "−0.3 to 0 eV": 1.4, "0 to 0.3 eV": 0.9, "0 to 1.5 eV": 0.62}, "shares_at_the_fermi_level_percent": {"Pt 5d": 76, "Pd 4d": 17, "Ti 3d": 2, "the rest": 6}, "states_at_the_fermi_level_per_eV_per_atom_of_its_element": {"Ti 3d": 0.29, "Pd 4d": 1.13, "Pt 5d": 1.15}}, "structure": {"cell": {"a": 3.921, "c": 11.803}, "sites": [["Ti", "1a", 0, 0, 0], ["Pd", "2g", 0, 0, 0.3336], ["Pt", "1c", 0.5, 0.5, 0], ["Pt", "2e", 0, 0.5, 0.5], ["Pt", "2h", 0.5, 0.5, 0.3299], ["Pt", "4i", 0, 0.5, 0.161]], "relaxed_in": "r²SCAN", "starting_structure": "a calculated one from the Alexandria database"}, "ground_state": {"method": "r²SCAN", "program": "our DFT code", "energy_above_hull_meV_per_atom": 17, "magnetic_order": "none"}, "notes_on_the_results": {"notes": ["Within 1.5 eV of the Fermi level the density of states, per eV and atom and averaged over about 0.1 eV, is highest (1.46) at −0.20 eV. Within 1.5 eV of the Fermi level it is lowest (0.29) at +0.80 eV."]}, "run_times": {"this_property": ["Our DFT code, r²SCAN single point with density of states (12 atoms, 243 k-points, 1,734-point k-mesh for the density of states): 25 s on 16 vCPUs (AMD EPYC)."]}}